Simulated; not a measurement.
{"formula": "MgOsO4", "space_group": "Cmmm", "property": "relaxed structure and formation energy", "method": {"name": "r²SCAN", "program": "our DFT code", "known_error": "On oxides and halides in our tests, it missed measured formation enthalpies by 0.07 eV per atom and volumes by 1% on average. Its competing phases and elements may have used any of our builds. Put on one zero, their energies agreed within 0.13 meV per atom in nine of ten, but about one magnetic run in fifty ended in another state."}, "notes": ["A learned potential took the relaxation's first steps, and DFT finished it. No distortion of lower symmetry was looked for, except any that an order of spins or orbitals brings, so the crystal may be unstable against one.", "The values with spin–orbit coupling rest on a further run, with no atom moved. All the others leave it out. In our tests on six compounds, our DFT code and VASP differed by 0.01 eV per atom on average in the coupling's effect on the formation energy.", "The hull is built from a list of measured and predicted phases of these elements, in the same method. Most of those were relaxed by a learned potential and then loosely by DFT, which in a few left the potential's cell as it was.", "In our tests the cohesive energies of 22 transition metals missed by 0.4 eV per atom on average, and a compound carries its elements' errors in proportion.", "A label such as O1 counts that element's sites, in the structure's order.", "The formation energy is relative to hcp Mg, hcp Os and O₂ molecules."], "caution": "Some of these results are doubtful; see the notes after them.", "values": {"formation_energy_eV_per_atom": -1.73, "energy_above_hull_meV_per_atom": 5, "cohesive_energy_eV_per_atom": 5.26, "band_gap_eV": 0.45, "gap_is_direct": true, "least_direct_gap_eV": 0.45, "density_g_per_cm3": 7.12, "volume_Å3_per_atom": 10.83, "magnetic_order": "none", "formation_energy_with_spin_orbit_eV_per_atom": -1.741, "band_gap_with_spin_orbit_eV": 0.54, "least_direct_gap_with_spin_orbit_eV": 0.54, "dimensions_of_bonding": 3, "is_polar": false, "nearest_neighbours_Å": {"Os–O": 1.79, "Mg–O": 2.02}, "neighbours": {"Mg": "6 O (2 at 2.02 and 4 at 2.10 Å) [MgO₆ octahedron, angles 84 to 96°]", "Os": "6 O (2 at 1.79 and 4 at 1.99 Å) [OsO₆ octahedron, uneven bonds, angles 76 to 104°]", "O1": "1 Os at 1.79 Å and 2 Mg at 2.10 Å", "O2": "2 Os at 1.99 Å and 1 Mg at 2.02 Å"}, "shortest_distances_of_other_pairs_Å": {"Mg–Mg": 3.13, "Os–Os": 3.13, "Mg–Os": 3.56}, "lowest_mixture_of_other_formulas": [{"formula": "MgOs2O6", "space_group": "P4_2/mnm", "share_of_atoms": 0.5, "formation_energy_eV_per_atom": -1.58, "structure_is_by_analogy": true}, {"formula": "OsO4", "space_group": "C2/c", "share_of_atoms": 0.278, "formation_energy_eV_per_atom": -1.023, "structure_is_from": "the Materials Project"}, {"formula": "MgO", "space_group": "Fm-3m", "share_of_atoms": 0.222, "formation_energy_eV_per_atom": -2.973, "structure_is_from": "the Materials Project"}], "energy_above_that_mixture_meV_per_atom": 5}, "structure": {"cell": {"a": 6.386, "b": 6.496, "c": 3.132}, "sites": [["Mg", "2a", 0, 0, 0], ["Os", "2c", 0.5, 0, 0.5], ["O", "4h", 0.2194, 0, 0.5], ["O", "4i", 0, 0.3112, 0]], "relaxed_in": "r²SCAN", "before_relaxation": {"source": "a calculated one, made by putting other elements into a structure from the Materials Project or the Crystallography Open Database and relaxing it with the learned potential PET-OMat", "space_group": "Cmmm", "cell": {"a": 6.484, "b": 6.594, "c": 3.151}, "sites": [["Mg", "2a", 0, 0, 0], ["Os", "2c", 0.5, 0, 0.5], ["O", "4h", 0.2181, 0, 0.5], ["O", "4i", 0, 0.3122, 0]]}}, "notes_on_the_results": {"notes": ["With a gap as narrow as this crystal's, r²SCAN can put the wrong valley lowest, as it does in Ge.", "Through its 6 O, Mg shares edges with 2 Mg, and corners with 8 Os. Through its 6 O, Os shares edges with 2 Os, and corners with 8 Mg.", "Another structure of this formula, one from Alexandria in space group P2_1/c, lies 2 meV per atom above the crystal, which counts as a tie, and has nearly the same volume.", "No lower state came from starting with parallel or opposed spins.", "The band gap is direct, at a point near k = (0, 1, 0.23). The valence bands are as high at a point near k = (0, 0.81, 0.22), to within 0.01 eV. Here k is in the reciprocal axes of the conventional cell.", "In r²SCAN, a gap as narrow as this crystal's is often half the real one, or less."]}, "run_times": {"relaxation_and_ground_state": ["Our DFT code, r²SCAN single point, 4 runs (6 atoms): from 2 s (160 k-points) to 6 s (576 k-points) on 4 vCPUs, summing to 18 s.", "Our DFT code, r²SCAN relaxation (6 atoms, 300 k-points, 6 steps): 5 s on 4 vCPUs (AMD EPYC 9R45).", "Our DFT code, r²SCAN single point, 3 runs (light settings): from 4 s (6 atoms, 180 k-points) to 17 s (12 atoms, 90 k-points, spin-polarised) on 4 vCPUs, summing to 25 s.", "Our DFT code, r²SCAN single point with band energies, 3 runs (6 atoms, 350 k-points): from 5 s (bands at 38 k-points) to 12 s (bands at 15 k-points) on 4 vCPUs, summing to 25 s.", "Our DFT code, r²SCAN+SOC single point with band energies (6 atoms, 160 k-points, bands at 15 k-points): 14 s on 4 vCPUs (Intel Xeon Platinum 8124M).", "Together these used 5.8 vCPU-minutes."]}}